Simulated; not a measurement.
{"formula": "AlSiS", "space_group": "R-3m", "property": "spin–orbit splittings at the band edges", "method": {"name": "r²SCAN with spin–orbit coupling", "program": "dft", "known_error": "In our tests on 11 semiconductors with no atom heavier than tellurium, r²SCAN's split-off energies were typically 5% under the measured ones (in Carrier and Wei, arXiv:cond-mat/0403409), while its gaps are usually too narrow, and its spin splittings have had only one test against measurement (Sakano et al., arXiv:1205.3005)."}, "notes": ["The bands, and so the gap, were made self-consistent with spin–orbit coupling, with no atom moved.", "The crystal has an inversion, which with time reversal keeps every level twofold, so no band's spins are split.", "Coordinates of k are in the reciprocal axes of the conventional cell."], "caution": "The crystal's structure or ground state is in some doubt; see the notes after the results.", "structure": {"cell": {"a": 3.698, "c": 32.563}, "sites": [["Al", "6c", 0, 0, 0.2544], ["Si", "6c", 0, 0, 0.1799], ["S", "6c", 0, 0, 0.3828]], "relaxed_in": "r²SCAN+rVV10", "starting_structure": "a calculated one from the Alexandria database"}, "values": {"r²SCAN_gap_without_the_coupling_eV": 1.13, "r²SCAN_gap_with_the_coupling_eV": 1.12, "valence_top_at": "Γ", "conduction_bottom_at": "near k = (0, 0.49, 1.11)", "valence_spin_splitting_meV": 0, "valence_spin_splitting_coefficient_α_eV_Å": 0, "conduction_spin_splitting_meV": 0, "conduction_spin_splitting_coefficient_α_eV_Å": 0}, "ground_state": {"method": "r²SCAN+rVV10", "program": "dft", "energy_above_hull_meV_per_atom": 24, "magnetic_order": "none"}, "notes_on_the_results": {"notes": ["Without the coupling, neither edge is a threefold level that lies clear of the other bands, so no split-off energy is given.", "The remaining notes are on the crystal's structure and ground state.", "At its size, the gap in r²SCAN+rVV10 is typically 20 to 40% too narrow, by our tests, and can be under half the real one."]}, "run_times": {"this_property": ["r²SCAN single point, 2 runs (6 atoms): 4 s (100 k-points) and 4 s (432 k-points) on 4 vCPUs (AMD EPYC).", "r²SCAN single point with band energies, 2 runs (6 atoms, 100 k-points): 5 s (bands at 18 k-points) and 6 s (bands at 59 k-points) on 4 vCPUs (AMD EPYC).", "r²SCAN+SOC single point with band energies (6 atoms, 100 k-points, with a search for the band edges over many further k-points): 6 s on 16 vCPUs (AMD EPYC).", "Together these used 2.9 vCPU-minutes."]}}